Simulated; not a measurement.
{"formula": "UPb", "space_group": "I4_1/amd", "property": "phonon-limited electrical resistivity", "method": {"name": "An attempt at harmonic phonons and their coupling to each spin's electrons by linear response in PBEsol, without spin–orbit coupling", "program": "dft", "known_error": "It leaves out magnons and disorder of the spins, and in our tests it gave 0.24 to 0.79 times the measured resistivities of seven magnets that are ordered at 300 K, and Fe's current a polarisation of 21%, against 77% measured in a film (arXiv:2412.20531), but no crystal in those tests has f electrons among its bands."}, "notes": ["It's in PBEsol since we don't run r²SCAN's linear response on magnets.", "The remaining notes are on the crystal's structure and ground state.", "A real form can lie above another if it is made at high pressure or temperature. DFT can also misrank two forms, as r²SCAN puts rutile above anatase, and hcp Co above bcc.", "A partly filled 5f shell has several states in r²SCAN, and a calculation can end in one that is up to 0.1 eV per atom above the lowest, with another gap and another ranking of the magnetic orders. In our tests, r²SCAN's volumes for metals with moments on uranium ran from 4% too small to 7% too large.", "DFT can miss strong correlation in the 5f bands of uranium, so the real states at the Fermi level may be quite different.", "r²SCAN can give a metal moments that are too large, or that the real one lacks, and can choose the wrong order."], "caution": "The crystal's structure or ground state is in some doubt; see the notes after the results.", "structure": {"origin_choice": 2, "cell": {"a": 4.617, "c": 11.023}, "sites": [["U", "4a", 0, 0.75, 0.125], ["Pb", "4b", 0, 0.25, 0.375]], "relaxed_in": "r²SCAN", "starting_structure": "a measured one from the Crystallography Open Database"}, "values": {"resistivity_300K_microohm_cm": null}, "ground_state": {"method": "r²SCAN", "program": "dft", "energy_above_hull_meV_per_atom": 87, "magnetic_order": "antiferromagnetic"}, "notes_on_the_results": {"notes": ["No value is given. PBEsol loses its moments, so the response would be of another state than the ground state's. Either state may be the real one. PBEsol treats the f electrons of U as ordinary band electrons, which is wrong where they are nearly localised.", "The remaining notes are on the crystal's structure and ground state.", "Its volume ends 7% larger than in the measured structure from which it began, which is beyond the usual error.", "The crystal lies 87 meV per atom above another structure of this formula, one built by analogy in space group P4/mmm.", "The ground state's moments on uranium are the spins alone, without the orbital moments that spin–orbit coupling brings. The real moments on uranium, and their order, may be quite different, and in many such metals they vanish.", "Relaxing the crystal in its magnetic order failed or led to another order, so its structure is not its own minimum."]}, "run_times": {"this_property": ["PBEsol single point, 2 runs (8 atoms): 6 s (36 k-points, spin-polarised) and 17 s (540 k-points) on 4 vCPUs (AMD EPYC).", "PBEsol single point (8 atoms, 540 k-points, spin-polarised): 21 s on 16 vCPUs (Intel Xeon).", "PBEsol relaxation, 2 runs (8 atoms): 18 s (225 k-points, 3 steps) and 5.6 min (192 k-points, spin-polarised, 16 steps) on 16 vCPUs (Intel Xeon).", "Together these used 1.7 vCPU-hours."]}}